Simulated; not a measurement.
{"property": "core-level binding energies and their shifts (XPS)", "surface": "bare Mo(110)", "species": "NO (nitric oxide), adsorbed whole. Its N is bonded to 3 Mo of the surface; its O is bonded to 2 Mo of the surface.", "structure_from": "r²SCAN+rVV10 in our DFT code relaxed it, after a search with a learned potential. It's the lowest structure found in which the adsorbate stays whole, and its reactions, which may lead lower, weren't searched for. In that functional it lies at -3.96 eV from the clean slab and the free adsorbate.", "series": ["Core levels after adsorption of light diatomic gases on bare Mo(110), changing the molecule", "Core levels after adsorption of NO on the close-packed faces of bare metals, changing the metal", "Core levels after adsorption of NO on the metals, nitrides and oxides that meet in selective deposition, changing the surface"], "slab": "The slab was cut from the bulk crystal, with 4 atomic layers. The lowest 2 are held at the bulk's places. Here its cell has 64 Mo, N and O in all, on 1.12 nm², which makes 0.89 of the added species per nm².", "definition": "A binding energy is the energy that takes one electron out of that atom's core shell, with the other electrons relaxed and the nuclei held, as in the main line of an X-ray photoelectron spectrum (XPS). It counts from the Fermi level. For a shift from a gas, the clean face's work function is added. A shift is this line less the other, so that a positive one is a higher binding energy. Its initial-state part is the change in the depth of the shell's Kohn–Sham level without a hole, and its final-state part is the rest, which is negative where the hole is better screened. Satellites, multiplets and vibrations are left out.", "method": "Plane-wave PAW DFT in VASP 6.6.1, in r²SCAN, RPBE and PBEsol, all on that one structure, with a cutoff of 450 eV, real-space projectors, Gaussian smearing of 0.15 eV, a Γ-centred 3×3 mesh, and the Coulomb kernel cut off across the vacuum. The PAW files are Mo_sv, N_GW and O. Each energy is the difference of two self-consistent total energies, with and without the hole (ΔSCF). The hole is spherical and has no spin, and the rest of the core is frozen. The runs have no spin. The electron goes to the Fermi level. Our own classical correction, for a charge and its mirror image with the calculated dipole, takes out the repulsion of the hole's periodic images. Charges are Bader's, from critic2, and count the hole's own. They're only a rough guide to a shift, since a hole makes its atom's basin swell, and the border between two atoms of one element moves easily. So a species' gain of Bader electrons overstates what the hole draws from the slab, most of all where its atom is bonded to the surface. A bond here is a distance within about 0.4 Å of the sum of two covalent radii.", "scale": "The calculation gives only differences, so each functional is made to match one measured line of each element, which no shift depends on: O 1s at 539.9 eV in H2O gas (as given by Ozaki et al., 2016); N 1s at 405.52 eV in NH3 gas (as given by Jana and Herbert, 2023); Mo 3d5/2 at 227.9 eV from the Fermi level in molybdenum (as given by the X-Ray Data Booklet).", "known_errors": "Our lab check was on faces of metals, clean and with atoms or small molecules. r²SCAN missed 19 measured shifts of the substrate's own top atoms by 0.07 eV on average, or 20% of their mean size (RPBE by 0.06 eV and PBEsol by 0.06 eV), and by 0.1 at most, and had the right sign in 15 of the 15 of 0.2 eV or more. It missed 34 binding energies by 0.20 eV on average, or 0.05% (RPBE by 0.26 eV and PBEsol by 0.27 eV), and by 0.7 at most. In a change of those from one species or surface to another it missed by 0.29 eV, or 23% of the changes' mean size. That met our own marks. On the molecules by which we chose the PAW files, r²SCAN's shifts differed on average from those of all-electron PySCF, whose whole core relaxes, by 0.03 eV for O (2%; 8 molecules; 0.05 eV in the final-state part alone), 0.04 eV for N (1%; 8 molecules; 0.02 eV in the final-state part alone) and 0.17 eV for Mo (3%; 4 molecules; 0.04 eV in the final-state part alone). In tests on Al, Cu or Ru, a line moved by 0.02 eV on average and 0.07 at most with the holes twice as far apart, at the same coverage (6 holes, in PBEsol); by 0.01 eV on average and 0.02 at most with a finer k-mesh (6 holes, in PBEsol); by 0.04 eV on average and 0.14 at most with a cutoff of 600 eV and exact projectors (6 holes, in r²SCAN). At the top of a tall species the holes' distance moved one by 0.11 eV. No thicker slab of a metal was tested. No shift of a surface species from a free molecule was checked against measurements, and such a one also has the error of the face's vacuum level. The lines are for this coverage, and include the field of the species in the other cells. In three PBEsol tests outside metals, a quarter of the coverage moved a line by 0.14 to 0.37 eV, or 14 to 27% of the species' change to the vacuum level. A line also depends on its structure: bonds 0.02 Å shorter moved one molecule's Hf 4f by 0.22 eV.", "substrate": {"about": "Its own lines are of a hole in a supercell of 64 atoms of the bulk crystal, at the slab's calculated lattice. The scales' crystals have lattices of their own, so even a pure metal's line can differ a little from the one that sets its scale.", "binding_energy_eV": {"Mo 3d5/2": {"r²SCAN": 227.9, "RPBE": 227.9, "PBEsol": 227.9}}, "clean_face's_work_function_eV": {"r²SCAN": 4.63, "RPBE": 4.45, "PBEsol": 4.74}, "work_function_with_the_species_in_r²SCAN_eV": 4.75}, "lines": [{"line": "O 1s", "atom": "O1", "which_is": "O in NO, bonded to N, and to 2 Mo of the surface", "atoms_like_it_with_itself": 1, "bond_lengths_ang": {"N": [1.45], "surface Mo": [2.05, 2.24]}, "height_over_the_clean_face's_outermost_heavy_atom_ang": 1.6, "binding_energy_eV": {"r²SCAN": 531.33, "RPBE": 531.38, "PBEsol": 531.57}, "shifts": [{"from": "free H2O's O bonded to 2 H", "eV": {"r²SCAN": -3.94, "RPBE": -4.08, "PBEsol": -3.59}, "initial-state_part_in_r²SCAN_eV": 2.11, "final-state_part_in_r²SCAN_eV": -6.05}], "in_r²SCAN": {"bader_charge_without_and_with_the_hole_e": [-0.72, -0.52], "species'_gain_of_bader_electrons_with_the_hole": 0.78, "correction_for_the_hole's_images_already_included_eV": 0.0}}, {"line": "N 1s", "atom": "N2", "which_is": "N in NO, bonded to O, and to 3 Mo of the surface", "atoms_like_it_with_itself": 1, "bond_lengths_ang": {"O": [1.45], "surface Mo": [1.98, 2.14, 2.21]}, "height_over_the_clean_face's_outermost_heavy_atom_ang": 1.2, "binding_energy_eV": {"r²SCAN": 398.04, "RPBE": 398.12, "PBEsol": 398.34}, "shifts": [{"from": "free NH3's N bonded to 3 H", "eV": {"r²SCAN": -2.85, "RPBE": -2.96, "PBEsol": -2.44}, "initial-state_part_in_r²SCAN_eV": 2.74, "final-state_part_in_r²SCAN_eV": -5.59}], "in_r²SCAN": {"bader_charge_without_and_with_the_hole_e": [-0.74, -0.76], "species'_gain_of_bader_electrons_with_the_hole": 0.87, "correction_for_the_hole's_images_already_included_eV": 0.0}}, {"line": "Mo 3d5/2", "atom": "Mo3", "which_is": "surface Mo bonded to 10 Mo, and to O and N of the species", "atoms_like_it_with_itself": 1, "bond_lengths_ang": {"Mo": "2.66 to 3.29", "species O": [2.05], "species N": [2.21]}, "height_over_the_clean_face's_outermost_heavy_atom_ang": 0.0, "binding_energy_eV": {"r²SCAN": 228.05, "RPBE": 228.02, "PBEsol": 228.02}, "shifts": [{"from": "the substrate's own line", "eV": {"r²SCAN": 0.15, "RPBE": 0.12, "PBEsol": 0.12}, "initial-state_part_in_r²SCAN_eV": 0.27, "final-state_part_in_r²SCAN_eV": -0.12}], "in_r²SCAN": {"bader_charge_without_and_with_the_hole_e": [0.41, -0.03], "correction_for_the_hole's_images_already_included_eV": 0.0}}, {"line": "Mo 3d5/2", "atom": "Mo4", "which_is": "surface Mo bonded to 10 Mo, and to N of the species", "atoms_like_it_with_itself": 2, "bond_lengths_ang": {"Mo": "2.67 to 3.29", "species N": [1.98]}, "height_over_the_clean_face's_outermost_heavy_atom_ang": 0.0, "binding_energy_eV": {"r²SCAN": 227.78, "RPBE": 227.75, "PBEsol": 227.74}, "shifts": [{"from": "the substrate's own line", "eV": {"r²SCAN": -0.12, "RPBE": -0.15, "PBEsol": -0.15}, "initial-state_part_in_r²SCAN_eV": -0.03, "final-state_part_in_r²SCAN_eV": -0.09}], "in_r²SCAN": {"bader_charge_without_and_with_the_hole_e": [0.31, -0.13], "range_of_the_like_atoms'_initial-state_shifts_from_this_one_eV": [0.0, 0.19], "correction_for_the_hole's_images_already_included_eV": 0.0}}, {"line": "Mo 3d5/2", "atom": "Mo5", "which_is": "surface Mo bonded to 10 Mo, and to O of the species", "atoms_like_it_with_itself": 1, "bond_lengths_ang": {"Mo": "2.64 to 3.18", "species O": [2.24]}, "height_over_the_clean_face's_outermost_heavy_atom_ang": 0.1, "binding_energy_eV": {"r²SCAN": 227.83, "RPBE": 227.8, "PBEsol": 227.82}, "shifts": [{"from": "the substrate's own line", "eV": {"r²SCAN": -0.07, "RPBE": -0.09, "PBEsol": -0.08}, "initial-state_part_in_r²SCAN_eV": 0.08, "final-state_part_in_r²SCAN_eV": -0.15}], "in_r²SCAN": {"bader_charge_without_and_with_the_hole_e": [0.22, -0.2], "correction_for_the_hole's_images_already_included_eV": 0.0}}], "agreement_of_the_functionals": {"shifts_whose_sign_they_agree_on": 4, "shifts_whose_sign_they_disagree_on": 0, "other_shifts_within_0.1_eV_of_zero_in_one_or_more": 1, "their_mean_span": "0.22 eV, or 15% of the shifts' mean size"}, "clean_face's_top_atoms'_binding_energies_in_r²SCAN_eV": ["Mo bonded to 10 Mo, 0.0 Å deep: 227.71", "Mo bonded to 14 Mo, 2.1 Å deep: 228.03"], "structure": {"about": "In Å, with z along the outward normal. The atoms with lines are numbered, and the rest of the species and the slab's nearest atoms follow.", "cell_ang": [[10.891, 0.0, 0.0], [-3.63, 10.268, 0.0], [0.0, 0.0, 19.0]], "atoms": ["O1 0.00 0.00 0.00", "N2 -0.52 1.30 -0.40", "Mo3 -1.22 -0.42 -1.60", "Mo4 0.71 2.26 -1.63", "Mo5 1.57 -0.43 -1.54", "Mo -2.11 2.17 -1.54", "Mo 2.43 -2.93 -1.64", "Mo -3.88 -0.40 -1.64", "Mo 1.59 3.49 -3.82", "Mo 3.38 2.18 -1.64", "Mo -2.09 -1.69 -3.80", "Mo -0.26 4.76 -1.66", "Mo 4.25 -0.38 -1.64", "Mo 0.64 -1.66 -3.75", "Mo -0.26 0.89 -3.78", "Mo 2.46 0.90 -3.75", "Mo -0.26 -3.01 -1.66", "Mo 2.49 4.75 -1.65", "Mo -1.15 3.45 -3.76", "Mo -2.97 0.89 -3.76", "Mo -2.98 -2.95 -1.65", "Mo 3.36 -1.66 -3.77"]}, "run_times": ["the ground state of a slab in VASP, in PBEsol and then RPBE and then r²SCAN (66 atoms): 1,542 s on 16 vCPUs (AMD EPYC).", "a core hole of a slab in VASP, in PBEsol and then RPBE and then r²SCAN, 5 runs (66 atoms): 1,506 to 6,110 s each on 16 vCPUs (AMD EPYC)."]}